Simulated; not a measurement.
{"formula": "Sr2Zn2Sb2O", "space_group": "P6_3/mmc", "property": "large polarons", "method": {"name": "r²SCAN, by Fröhlich's model and Feynman's solution of it, from the band masses, the Born charges and the vibrations at Γ", "program": "dft", "known_error": "In our tests on six simple semiconductors and halides, the electrons' coupling lay within 20% of the value that follows from measurements in five (listed by Devreese, arXiv:cond-mat/0004497) and was half of it in CuCl (whose measured phonon we took from memory), and holes, edges of d or f bands and compounds of Pb, Bi or Po weren't tested."}, "notes": ["Spin–orbit coupling is left out. Where an edge is made of the levels of Sb, other than s levels, it can change that carrier's mass severalfold, and the other values change with the mass.", "Masses are in electron masses, at the polar phonons' energy from each band edge, and α is the Fröhlich coupling. The model leaves out short-range forces, which can trap a carrier whatever its α.", "The remaining notes are on the crystal's structure and ground state.", "The gap of an oxide of Zn, Cd, In or tetravalent Sn in r²SCAN is often half the real one.", "With spin–orbit coupling a gap in r²SCAN is usually too narrow, so it needn't be nearer the real one than the gap without."], "caution": "Some of these results are doubtful; see the notes after them.", "structure": {"cell": {"a": 4.458, "c": 19.675}, "sites": [["Sr", "2a", 0, 0, 0], ["Sr", "2b", 0, 0, 0.25], ["Zn", "4f", "1/3", "2/3", 0.1478], ["Sb", "4f", "1/3", "2/3", 0.6098], ["O", "2c", "1/3", "2/3", 0.25]], "relaxed_in": "r²SCAN", "starting_structure": "a guess, made by putting other elements into another crystal's structure, and relaxing or resizing it with learned potentials"}, "values": {"electron_frohlich_coupling": 0.643, "electron_polaron_binding_meV": 18, "electron_polaron_mass_m_e": 0.31, "hole_frohlich_coupling": 0.588, "hole_polaron_binding_meV": 17, "hole_polaron_mass_m_e": 0.36, "mean_longitudinal_polar_phonon_meV": 28}, "ground_state": {"method": "r²SCAN", "program": "dft", "energy_above_hull_meV_per_atom": 0, "magnetic_order": "none"}, "notes_on_the_results": {"notes": ["ε∞ is 9.81 and ε₀ is 17.5, and 1/ε∞ − 1/ε₀, as a mean over directions, is 0.0462. The longitudinal polar modes that screen most lie between 15 and 66 meV. One mean stands for them only roughly.", "Electrons, at M: the conductivity mass is 0.26, and α uses ⟨√m⟩² = 0.36. Summed over the polar modes, α is 0.64, and with a mean phonon of 28 meV the length √(ħ/2mω) is 19.4 Å. The polaron is bound by 18.4 meV, and its mass is 0.31. With the band's anisotropy, the coupling is taken to add to the polaron's mass as α = 0.85 would in a round band. By direction and band, the masses run from about 0.11 to 0.92 or more, so one mass stands for them only roughly.", "Holes, at Γ: the conductivity mass is 0.32, and α uses ⟨√m⟩² = 0.29, over 2 bands. Summed over the polar modes, α is 0.59, and with a mean phonon of 29 meV the length √(ħ/2mω) is 21.4 Å. The polaron is bound by 16.9 meV, and its mass is 0.36. With the band's anisotropy, the coupling is taken to add to the polaron's mass as α = 0.66 would in a round band. By direction and band, the masses run from about 0.068 to 1.0 or more, so one mass stands for them only roughly.", "With so narrow a calculated gap, ε∞ and a light band's mass can be far off, and the polarons' values with them."]}, "run_times": {"this_property": ["r²SCAN DFPT Γ-point phonons, permittivity and Born charges with their ground state (14 atoms, 98 k-points, 507-point k-mesh for the density and further k-points of its own for the field's response): 3.0 min on 16 vCPUs (AMD EPYC).", "r²SCAN single point with band energies, 2 runs (14 atoms, 98 k-points): 11 s (bands at 42 k-points) and 12 s (bands at 49 k-points) on 16 vCPUs (AMD EPYC).", "Together these used 54 vCPU-minutes."]}}